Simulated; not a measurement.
{"formula": "Zr2Pt2InSb", "space_group": "I-42d", "property": "lattice thermal conductivity", "of": {"temperature_K": 300}, "method": {"name": "the phonons' Boltzmann equation with three-phonon, four-phonon and isotope scattering, and wave-like tunnelling between branches, on forces from r²SCAN", "program": "The DFT code, phono3py 4.13 and FourPhonon 1.3, with our own scripts for the force constants", "known_error": "In our test of r²SCAN near 300 K on 44 crystals that are bonded in three dimensions, it lay typically 13% above single crystals' measured values and 50% above polycrystals', and one in ten was off by a factor of 2."}, "notes": ["The conductivity is a mean over directions, for the perfect lattice as it is at 0 K, whether or not that survives to this temperature.", "The force constants were fitted to the forces in 118 randomly displaced supercells, with Born charges found by perturbation theory with r²SCAN.", "The strongest bonds set the cubic forces' share, which says little of a loosely held atom.", "The carriers' medians are weighted by the heat that each mode carries, and that of the free path needn't be the product of the other two. These medians follow whichever modes still carry the heat, so more scattering can raise them.", "Branches are counted from the lowest at each wavevector.", "The phonons' mesh has 810 wavevectors, and a listed mode's share of the heat is that of all its equivalent wavevectors together. The modes nearest Γ also stand for the longer waves that the mesh misses, so their shares, and those of the lowest frequencies, depend on the mesh.", "Tunnelling between branches is in the conductivity, and is left out of the shares of the heat and of the medians.", "The crystal is taken as perfectly ordered, and any mixing of its elements on one kind of site, as in a solid solution, would usually lower the conductivity, and greatly if their masses differ widely.", "Wavevectors q are in the reciprocal axes of the conventional cell.", "The values leave out spin–orbit coupling.", "The remaining notes are on the crystal's structure and ground state.", "In an intermetallic compound, boride, carbide or silicide of a transition metal, the gap in r²SCAN can be too wide as well as too narrow.", "With spin–orbit coupling a gap in r²SCAN is usually too narrow, so it needn't be nearer the real one than the gap without."], "values": {"conductivity_W_per_m_K": 13, "conductivity_by_axis_W_per_m_K": {"a": 13, "b": 13, "c": 12}, "isotopically_pure_conductivity_W_per_m_K": 13, "conductivity_in_100_nm_grains_W_per_m_K": 7.1, "conductivity_by_axis_within_one_100_nm_grain_W_per_m_K": {"a": 7.4, "b": 7.4, "c": 6.7}, "frequency_below_which_heat_is_carried_in_100_nm_grains_cm-1": {"50%": 77, "90%": 150}, "percent_of_heat_by_the_lowest_three_branches_in_100_nm_grains": 52, "lattice_thermal_diffusivity_mm2_per_s": 7.1, "isochoric_heat_capacity_MJ_per_m3_K": 1.83, "heat_carriers": {"median_free_path_nm": 71, "median_speed_km_per_s": 2.3, "median_lifetime_ps": 29, "percent_of_heat_capacity_that_carries_half_the_heat": 1.8}, "frequency_below_which_heat_is_carried_cm-1": {"50%": 58, "90%": 138}, "percent_of_heat_by_frequency_cm-1": {"0 to 20": 8, "20 to 40": 24, "40 to 60": 21, "60 to 80": 17, "80 to 100": 12, "100 to 120": 3, "120 to 140": 5, "140 to 160": 7, "over 160": 3}, "percent_of_heat_by_branch": {"1": 23, "2": 19, "3": 29, "4": 3, "5": 3, "6": 2, "7 to 36": 22}, "modes_that_carry_the_most_heat": [{"branch": 3, "at": "q = (1/9, 0, 0)", "equivalent_wavevectors": 4, "frequency_cm-1": 27, "speed_km_per_s": 4.5, "lifetime_ps": 160, "percent_of_heat": 4.0}, {"branch": 3, "at": "q = (1/9, 0, 1/5)", "equivalent_wavevectors": 8, "frequency_cm-1": 36, "speed_km_per_s": 4.5, "lifetime_ps": 83, "percent_of_heat": 3.3}, {"branch": 3, "at": "q = (0, 0, 1/5)", "equivalent_wavevectors": 2, "frequency_cm-1": 24, "speed_km_per_s": 4.5, "lifetime_ps": 200, "percent_of_heat": 2.1}, {"branch": 1, "at": "q = (1/9, 0, 0)", "equivalent_wavevectors": 4, "frequency_cm-1": 15, "speed_km_per_s": 2.6, "lifetime_ps": 250, "percent_of_heat": 2.0}, {"branch": 2, "at": "q = (1/9, 0, 0)", "equivalent_wavevectors": 4, "frequency_cm-1": 15, "speed_km_per_s": 2.6, "lifetime_ps": 240, "percent_of_heat": 1.9}, {"branch": 3, "at": "q = (2/9, 1/9, 1/5)", "equivalent_wavevectors": 16, "frequency_cm-1": 63, "speed_km_per_s": 4.1, "lifetime_ps": 36, "percent_of_heat": 1.8}, {"branch": 3, "at": "q = (1/9, 1/9, 1/5)", "equivalent_wavevectors": 8, "frequency_cm-1": 46, "speed_km_per_s": 4.5, "lifetime_ps": 51, "percent_of_heat": 1.8}, {"branch": 3, "at": "q = (1/9, 1/9, 0)", "equivalent_wavevectors": 4, "frequency_cm-1": 38, "speed_km_per_s": 4.5, "lifetime_ps": 80, "percent_of_heat": 1.6}], "heat_capacity_weighted_anharmonic_linewidth_percent_of_frequency": 0.4, "cubic_forces_at_classical_thermal_displacements_percent_of_harmonic": 14, "four_phonon_percent_of_heat_carrying_phonons_scattering": 5, "tunnelling_percent_of_conductivity": 3}, "structure": {"cell": {"a": 6.374, "c": 12.792}, "sites": [["Zr", "8c", 0, 0, 0.2454], ["Pt", "8d", 0.2548, 0.25, 0.125], ["In", "4a", 0, 0, 0], ["Sb", "4b", 0, 0, 0.5]], "relaxed_in": "r²SCAN", "starting_structure": "a calculated one from the Open Quantum Materials Database"}, "ground_state": {"method": "r²SCAN", "program": "dft", "energy_above_hull_meV_per_atom": 0, "magnetic_order": "none"}, "notes_on_the_results": {"notes": ["The conductivity would be 6% higher without four-phonon scattering, and unchanged in the relaxation-time approximation.", "Our own correction for the longest sound waves, which phono3py's mesh samples poorly, gives 10% of the conductivity.", "The grains' walls are taken to scatter every phonon. The conductivity in grains includes 0.39 W/(m K) of tunnelling, which was calculated again with the walls' scattering added to the modes' widths. The values by axis within one grain include tunnelling.", "By the fitted force constants, the lowest optical mode at Γ is 95 cm⁻¹, with 79% of its kinetic energy on Pt and 15% on Sb; and the lowest mode of the waves that double the cell, at the zone-boundary point q = (0, 0, 1), is 62 cm⁻¹, moving the atoms mostly perpendicular to c, with 55% of its kinetic energy on Pt, 16% on Zr, 16% on In and 14% on Sb. A mode can be low because its atoms are heavy, so these shares needn't show which atom is held most loosely.", "A separate calculation of its harmonic spectrum, by frozen waves, found no imaginary mode at its own wavevectors."]}, "run_times": {"this_property": ["Drawing of randomly displaced supercells: 2 s on 4 vCPUs (AMD EPYC).", "r²SCAN single point, 112 runs: from 11 s (36 atoms, 12 k-points) to 45 s (60 atoms, 16 k-points) on 16 vCPUs (AMD EPYC), summing to 39 min.", "r²SCAN single point, 10 runs (36 atoms, 9 k-points): 27 to 38 s each on 4 vCPUs (AMD EPYC), summing to 5.3 min.", "r²SCAN DFPT permittivity and Born charges with their ground state (12 atoms, 5×5×5 k-mesh, further k-points of its own for the field's response): 25 s on 16 vCPUs (AMD EPYC).", "phono3py and FourPhonon, phonon Boltzmann transport with three-phonon scattering and randomly sampled four-phonon processes, after a fit of force constants to given forces (12 atoms, 810 three-phonon q-points): 6.2 min on 16 vCPUs (AMD EPYC).", "Together these used 13 vCPU-hours."]}}